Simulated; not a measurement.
{"material": "amorphous Bi₅₀Si₅₀ oxide", "family": "optical oxide films and glasses", "design": {"base": "Bi", "second": "Si", "second_percent": 50, "third": null, "third_percent": 0, "fourth": null, "fourth_percent": 0}, "nominal_atomic_percent": {"Bi": 18.18, "O": 63.64, "Si": 18.18}, "method": "One cell of this glass, which learned potentials quenched from the melt and DFT then relaxed. One cell's values scatter about the glass's. Springs kept the hot anions from pairing. So fast a quench leaves more disorder than a real glass has, and the composition may really crystallise or unmix. VASP then calculated the cells in r²SCAN+rVV10 at one k-point, without spin. A cell counts as relaxed if no force is over 0.15 eV/Å. A learned potential proposes how the ions follow a strain or a field, and directions in which it slides are pinned. That can leave one cell's modulus a fifth too high. The moduli are Voigt's averages, an upper bound. Neighbours are counted within 1.32 times the cation's usual distance to its three nearest anions, and their means are over the cations. The mean bond length averages each kind of bond's median. The formation energy is from the elements' crystals and molecules, whose runs had their own cutoff and k-meshes, with no correction. The electrons' responses are plain r²SCAN's. ε∞ and the Born charges are from our DFT code, by perturbation theory on a 3×3×3 mesh, and the ions' part of κ from its r²SCAN+rVV10 forces at one k-point. For the charges and the ions' part, our DFT code first relaxed each cell's atoms and volume again, in r²SCAN+rVV10. ε∞, the other values and any relaxed structure shown are of the cells as VASP had relaxed them. The spectrum is VASP's, of independent electrons on a 2×2×2 mesh, with the empty bands raised by HSE06's shift. Tauc's line is fitted where α is 30,000 to 200,000 per cm, and no gap is given where it ends well below the cells' lowest transitions. The index is at 633 nm, from our DFT code's ε∞, with that spectrum's dispersion.", "check_against_measurements": {"summary": "Against measurements on dense films and bulk glasses of oxides and oxynitrides, this method's mean error, and its root-mean-square error in a change, were: density 1% low and 5% (45 cases); Young's modulus 18% low and 21% (29 cases); index 1% high and 3% (34 cases); dielectric constant κ 3% low and 37% (76 cases); Tauc gap 13% low and 23% (31 cases, and 1 with no value). Over amorphous materials of all sorts, they were 1% high and 2% for 50 bond lengths, and 1% high and 13% for 53 coordination numbers. No formation energy or thermal conductivity was compared. Those cases had ε∞, the Born charges and the forces from VASP, so the index and κ with our DFT code's haven't been compared with measurements.", "properties": {"density": {"bar": "met", "least_change_taken_as_resolved": "12%"}, "Young's modulus": {"bar": "missed, with an error in a change of 21% (23% among films), against a bar of 11% and 64% for predicting no change", "least_change_taken_as_resolved": "26%"}, "refractive index": {"bar": "missed, with an error in a change of 4.1% among films, against a bar of 3.5% and 19% for predicting no change", "least_change_taken_as_resolved": "7%"}, "dielectric constant κ": {"bar": "missed, with an error in a change of 37% (45% among films), against a bar of 15% and 90% for predicting no change", "least_change_taken_as_resolved": "57%"}, "Tauc gap": {"bar": "missed, with an error in a change of 23%, against a bar of 9% and 39% for predicting no change", "least_change_taken_as_resolved": "26%"}, "mean bond length": {"bar": "missed, with an error in a change of 2.7% among films, against a bar of 2% and 22% for predicting no change", "least_change_taken_as_resolved": "4%"}, "mean coordination number": {"bar": "missed, with an error in a change of 13% (15% among films), against a bar of 10% and 69% for predicting no change", "least_change_taken_as_resolved": "17%"}}}, "atoms_in_the_cell": {"Bi": 18, "O": 63, "Si": 18}, "density_g_per_cm3": 5.983, "youngs_modulus_gpa": 54.215, "mean_coordination": 4.639, "mean_bond_length_angstrom": 2.001, "formation_energy_ev_per_atom": -2.264, "static_dielectric_constant": 13.401, "refractive_index": 1.964, "tauc_gap_ev": 3.945, "bulk_modulus_gpa": 43.609, "shear_modulus_gpa": 20.968, "electronic_dielectric_constant": 3.701, "hse06_gap_between_levels_at_gamma_ev": 4.217, "failures": [], "structure_from_the_learned_potential": {"cubic_cell_side_angstrom": 11.44, "positions_angstrom": {"Bi": [[10.905, 5.195, 3.356], [7.783, 7.415, 6.343], [9.282, 1.86, 11.179], [1.334, 0.228, 5.786], [7.985, 8.463, 1.917], [6.971, 3.853, 8.901], [3.694, 2.128, 9.48], [5.447, 10.6, 0.204], [8.796, 10.668, 5.442], [5.053, 6.427, 0.215], [1.995, 4.624, 0.456], [8.463, 9.195, 9.826], [5.518, 2.871, 0.665], [3.321, 5.941, 8.533], [0.291, 11.288, 9.394], [1.999, 0.899, 1.073], [0.748, 7.917, 6.49], [3.08, 6.033, 3.604]], "O": [[5.012, 11.103, 4.273], [7.088, 9.434, 4.897], [9.001, 2.56, 4.328], [8.988, 2.22, 1.762], [3.866, 2.019, 4.096], [4.656, 7.424, 9.263], [6.907, 8.553, 8.53], [10.517, 0.67, 3.282], [3.29, 2.777, 0.171], [8.947, 1.877, 8.219], [4.942, 10.051, 9.634], [0.046, 11.353, 0.903], [9.065, 6.012, 7.368], [10.222, 5.368, 1.335], [10.871, 4.77, 8.819], [0.122, 9.892, 3.162], [4.29, 8.304, 0.777], [2.91, 7.288, 6.273], [10.15, 3.648, 6.608], [0.234, 6.811, 10.99], [8.026, 6.466, 4.305], [6.133, 9.549, 2.486], [10.571, 0.899, 6.356], [4.696, 9.062, 7.169], [5.065, 3.948, 9.861], [6.403, 1.871, 8.324], [2.048, 8.346, 2.17], [7.208, 4.164, 3.185], [1.316, 5.598, 2.495], [9.2, 10.327, 1.788], [7.069, 3.728, 5.765], [0.155, 5.871, 6.466], [11.113, 3.058, 10.845], [7.868, 11.398, 9.7], [3.144, 10.531, 1.104], [7.137, 9.086, 0.02], [2.502, 4.23, 4.557], [3.11, 5.997, 10.716], [10.897, 7.765, 1.931], [4.649, 8.545, 4.601], [7.623, 3.108, 10.871], [5.816, 5.464, 7.33], [11.319, 9.099, 9.532], [2.512, 9.74, 5.629], [5.12, 1.131, 2.004], [7.649, 11.261, 7.062], [0.721, 7.546, 4.29], [6.358, 6.539, 2.229], [1.591, 7.3, 8.722], [6.54, 1.747, 4.135], [3.84, 5.235, 1.657], [9.427, 8.843, 6.305], [9.132, 7.478, 0.039], [5.53, 5.502, 4.618], [1.448, 10.997, 7.751], [1.857, 3.843, 9.501], [0.062, 2.252, 8.365], [2.0, 0.675, 10.428], [4.454, 3.57, 6.17], [11.23, 3.144, 2.974], [2.319, 2.071, 6.231], [5.205, 1.263, 10.782], [1.972, 8.781, 10.972]], "Si": [[0.6, 8.362, 2.919], [5.13, 1.131, 3.611], [0.281, 3.517, 9.414], [5.728, 9.655, 4.037], [2.819, 8.951, 0.877], [10.453, 6.804, 0.646], [10.637, 10.874, 2.211], [7.638, 0.811, 8.319], [6.809, 5.732, 3.535], [10.263, 2.17, 7.271], [10.409, 5.14, 7.287], [5.689, 4.604, 6.006], [3.697, 8.706, 5.942], [3.228, 2.981, 5.261], [0.92, 7.972, 10.039], [5.278, 8.811, 8.674], [9.954, 2.173, 3.047], [7.467, 3.042, 4.342]]}}, "structure_relaxed_by_dft": {"cubic_cell_side_angstrom": 11.355, "positions_angstrom": {"Bi": [[10.85, 5.132, 3.397], [7.706, 7.38, 6.303], [9.231, 1.868, 11.095], [1.306, 0.212, 5.728], [7.914, 8.344, 1.897], [6.955, 3.866, 8.812], [3.728, 2.109, 9.363], [5.468, 10.553, 0.192], [8.735, 10.614, 5.41], [5.042, 6.404, 0.134], [1.976, 4.604, 0.47], [8.435, 9.08, 9.789], [5.496, 2.916, 0.692], [3.298, 5.857, 8.456], [0.285, 11.199, 9.372], [2.018, 0.969, 1.07], [0.706, 7.877, 6.448], [3.084, 6.019, 3.566]], "O": [[4.93, 10.995, 4.25], [7.036, 9.344, 4.855], [8.966, 2.62, 4.319], [8.871, 2.219, 1.767], [3.899, 2.053, 4.12], [4.637, 7.372, 9.218], [6.893, 8.432, 8.423], [10.342, 0.627, 3.272], [3.282, 2.763, 0.158], [8.869, 1.837, 8.228], [4.957, 10.016, 9.514], [0.019, 0.002, 0.863], [8.971, 6.005, 7.412], [10.119, 5.293, 1.367], [10.797, 4.727, 8.788], [0.098, 9.835, 3.093], [4.281, 8.27, 0.752], [2.879, 7.187, 6.198], [10.003, 3.622, 6.604], [0.263, 6.7, 10.913], [8.019, 6.338, 4.254], [6.103, 9.495, 2.448], [10.45, 0.875, 6.315], [4.678, 8.965, 7.085], [5.017, 3.987, 9.751], [6.323, 1.866, 8.247], [2.054, 8.314, 2.16], [7.057, 4.069, 3.146], [1.304, 5.618, 2.448], [9.109, 10.24, 1.639], [6.978, 3.707, 5.744], [0.105, 5.814, 6.393], [11.142, 3.008, 10.796], [7.763, 11.327, 9.736], [3.174, 10.502, 1.085], [7.012, 8.865, 11.347], [2.428, 4.203, 4.499], [3.065, 6.003, 10.64], [10.806, 7.723, 1.862], [4.607, 8.435, 4.528], [7.583, 3.161, 10.796], [5.806, 5.514, 7.277], [11.174, 8.997, 9.489], [2.474, 9.642, 5.559], [5.124, 1.155, 2.016], [7.604, 11.105, 7.1], [0.664, 7.49, 4.246], [6.339, 6.49, 2.184], [1.569, 7.245, 8.637], [6.562, 1.638, 4.182], [3.85, 5.169, 1.642], [9.419, 8.773, 6.239], [9.054, 7.349, 11.328], [5.475, 5.499, 4.573], [1.393, 10.843, 7.679], [1.907, 3.831, 9.366], [0.071, 2.216, 8.306], [2.026, 0.673, 10.331], [4.352, 3.648, 6.193], [11.198, 3.066, 2.933], [2.284, 2.058, 6.215], [5.222, 1.297, 10.7], [1.933, 8.757, 10.89]], "Si": [[0.584, 8.302, 2.869], [5.121, 1.115, 3.623], [0.332, 3.485, 9.344], [5.675, 9.564, 3.996], [2.819, 8.925, 0.863], [10.371, 6.7, 0.63], [10.518, 10.803, 2.138], [7.541, 0.784, 8.325], [6.766, 5.666, 3.488], [10.159, 2.143, 7.248], [10.299, 5.113, 7.271], [5.625, 4.626, 5.975], [3.661, 8.605, 5.874], [3.176, 2.994, 5.251], [0.907, 7.893, 9.969], [5.27, 8.739, 8.591], [9.872, 2.161, 3.027], [7.404, 3.002, 4.336]]}}, "run_times": ["r²SCAN response to a field in our DFT code, 8 runs (99 atoms): 28 to 38 s each on one H100.", "r²SCAN+rVV10 relaxation in our DFT code, 4 runs (99 atoms): 50 to 109 s each on 8 vCPUs (AMD EPYC, Intel Xeon).", "r²SCAN+rVV10 force constants in our DFT code, along moves proposed by the learned potential PET-MAD-S 1.6, 4 runs (99 atoms): 122 to 299 s each on 8 vCPUs (AMD EPYC, Intel Xeon)."]}